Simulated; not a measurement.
{"formula": "CdZn3Se4", "space_group": "Amm2", "property": "point defect", "of": {"defect": "Se vacancy", "site": ["Se", "2b", 0.5, 0, 0.8606]}, "method": {"name": "r²SCAN+rVV10 supercell at one k-point, searched from several starting structures in PBEsol, corrected for its size, and set against HSE06's band edges", "program": "VASP 6.6.1, with our DFT code for the band edges and the permittivity, and pydefect 0.10.1 for the correction", "known_error": "Seven anion vacancies' levels were 0.6 eV from measured ones on average; formation energies were 0.5 eV off for Schottky and Frenkel pairs, nearly all in halides, and a like calculation of neutral oxygen vacancies was 0.8 eV off."}, "notes": ["Charges from +2 to −2 were calculated, in a supercell of 48 atoms whose images lie 10.8 Å apart. There, at one mean-value k-point, away from Γ, VASP relaxed 15 defect structures with PBEsol, and then, with r²SCAN+rVV10, the best at each charge that the defect held. A relaxation stops, often at its first step in the second functional, once it is predicted to gain under 4 meV more in the first or 8 meV in the second, and that gain is counted. One that runs out of steps may have up to 50 meV left. The size correction (after Kumagai and Oba) uses a static permittivity of 9.6 to 9.7 by axis. Of three sites it is on the one that is lowest at a charge of +2, by 0.13 and 0.17 eV in PBEsol. Its other charges were started only there, and on another site its levels may differ.", "Only the nearest neighbours are listed, so longer bonds may be left out.", "The remaining notes are on the crystal's structure and ground state.", "The gap in r²SCAN+rVV10 is typically 20 to 30% too narrow, by our tests."], "caution": "The crystal's structure or ground state is in some doubt; see the notes after the results.", "structure": {"cell": {"a": 4.057, "b": 8.147, "c": 11.548}, "sites": [["Cd", "2a", 0, 0, 0], ["Zn", "2a", 0, 0, 0.4969], ["Zn", "4e", 0.5, 0.2486, 0.2477], ["Se", "2b", 0.5, 0, 0.3722], ["Se", "2b", 0.5, 0, 0.8606], ["Se", "4d", 0, 0.2381, 0.6284]], "relaxed_in": "r²SCAN+rVV10", "starting_structure": "a calculated one from the Materials Project"}, "values": {"host_band_gap_eV": 2.03, "stable_charges": [2, 0], "transition_levels": [{"charges": "+2/0", "above_valence_band_eV": 0.62, "below_conduction_band_eV": 1.41}], "formation_energy_with_fermi_level_at_valence_band_top_eV": {"+2": -0.1, "+1": 0.71, "0": 1.14, "-1": 3.29, "-2": 5.59}, "formation_energy_with_fermi_level_in_mid_gap_eV": 1.14, "growth_for_these_energies": {"favours_the_defect": "most", "chemical_potentials_from_elements_at_0_K_eV": {"Se": -1.45}, "in_equilibrium_with": ["the phases into which the crystal would decompose, in its place", "elemental Cd", "solid CdSe from the Materials Project"]}, "opposite_growth": {"chemical_potentials_from_elements_at_0_K_eV": {"Se": 0.0}, "in_equilibrium_with": ["the phases into which the crystal would decompose, in its place", "elemental Se"], "adds_to_formation_energy_eV": 1.45}, "capture_of_a_carrier": {"charge_before": 2, "captures": "electron", "zero_phonon_line_eV": 1.22, "relaxation_energy_eV": 1.27, "mean_phonon_energy_meV": 8, "huang_rhys_factor": 160.6, "classical_barrier_to_nonradiative_capture_eV": 0.0, "emission_peak_if_radiative_eV": null, "emission_width_at_300_K_eV": null}}, "ground_state": {"method": "r²SCAN+rVV10", "program": "our DFT code", "energy_above_hull_meV_per_atom": 19, "magnetic_order": "none"}, "notes_on_the_results": {"notes": ["Aligned by the mean electrostatic potential, HSE06's valence-band top lies 0.30 eV below r²SCAN+rVV10's, and its conduction-band bottom 0.27 eV above r²SCAN+rVV10's, whose gap is 1.46 eV with the supercell's settings. Unless it is said below, a deep level stays put while those edges move, so its depth changes by that edge's shift.", "The level (+2/0) takes more than one electron at once (negative U), and there the charge +1 lies 0.19 eV higher. No negative state was found to be stable in the gap (though the crossing (0/−1) lies only 0.13 eV inside the conduction band).", "At a charge of +2, its 2 nearest Zn (at first 2.43 Å away) move about 0.6 Å outwards, and its 2 nearest Cd (at first 2.59 Å away) move about 0.4 Å outwards. At a charge of 0, its 2 nearest Zn (at first 2.43 Å away) move about 0.25 Å outwards, and its 2 nearest Cd (at first 2.59 Å away) move about 0.8 Å inwards.", "At a charge of −2 it or the atoms near it can rearrange, but the best such structure that was found misses being stable by 0.40 eV where it comes nearest: one Cd atom nearby moves 1.1 Å towards the site, and then has 1 Zn at 2.60 Å, 3 Se at 2.70 to 3.16 Å and 1 Cd at 2.83 Å, while one other Cd atom moves 1.1 Å towards the site.", "These energies put the crystal 19 meV per atom above its competing phases of other formulas, which is within the functional's error, so it is taken as level with them, which narrows the chemical potentials' range or fixes them.", "At a charge of +2 the defect can capture an electron from the conduction-band bottom, which frees 1.22 eV. The atoms then move, by 14.0 amu^½ Å in mass-weighted distance, and give 1.27 eV to phonons, which is more than that, so it gives off no light. Of that relaxation, 0.08 eV is the correction for the cell's size, mostly for the ions' polarisation beyond it. The motion and its forces are only those within the cell. By the forces that set off that motion, the phonons' mean energy is 8 meV, and so the Huang–Rhys factor is 161. The two states' parabolas cross 0.00 eV up, which is the classical barrier to capture without light. Any error in HSE06's gap passes into these energies. This capture is at the level (+2/+1), 0.81 eV above the valence-band top and 1.22 eV below the conduction-band bottom. That isn't among the levels above, since the state at a charge of +1 misses being stable by 0.19 eV where it comes nearest. In that state, with one unpaired electron and 50% of the atoms' spin on two Cd and one Se, its 2 nearest Zn (at first 2.43 Å away) move about 0.5 Å outwards, and its 2 nearest Cd (at first 2.59 Å away) move about 0.45 Å inwards. Stiff modes rule the phonons' mean energy, so the Huang–Rhys factor is a lower bound. In our tests in GaN, this method's emission peaks were 0.15 to 0.9 eV too low.", "With the Fermi level less than 0.05 eV above the valence-band top its energy is below zero, so it would form until it had pushed the Fermi level back.", "The remaining notes are on the crystal's structure and ground state.", "Another structure of this formula, one from the Materials Project in space group P-43m, lies 6 meV per atom below the crystal."]}, "run_times": {"this_property": ["Our DFT code, r²SCAN single point, 2 runs (8 atoms): 9 s (54 k-points) and 20 s (224 k-points) on 4 vCPUs (AMD EPYC).", "Our DFT code, r²SCAN single point with band energies, 2 runs (8 atoms, 54 k-points): 8 s (bands at 4 k-points) and 14 s (bands at 76 k-points) on 4 vCPUs (AMD EPYC).", "Our DFT code, HSE06 single point (8 atoms, 54 k-points): 24 s on 16 vCPUs (AMD EPYC).", "Our DFT code, r²SCAN single point with band energies (8 atoms, 96 k-points, bands at 4 k-points): 11 s on 4 vCPUs (Intel Xeon).", "Our DFT code, r²SCAN DFPT Γ-point phonons, permittivity and Born charges with their ground state (8 atoms, 80 k-points, 539-point k-mesh for the density and further k-points of its own for the field's response): 2.6 min on 16 vCPUs (Intel Xeon).", "pydefect, finite-size charge corrections, 18 runs: 1 to 3 s each on 4 vCPUs (AMD EPYC), summing to 48 s.", "Its runs, timed or not, include those on the perfect crystal, and any on an element, but not those behind its hull of competing phases."]}}